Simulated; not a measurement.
{"formula": "Fe5Pt4Au", "space_group": "P4/mmm", "property": "relaxed structure and formation energy", "method": {"name": "r²SCAN", "program": "dft", "known_error": "On magnetic metals in our tests, it missed measured formation enthalpies by 0.08 eV per atom and volumes by 2% on average. Its competing phases and elements may have used any of our builds. Put on one zero, their energies agreed within 0.13 meV per atom in nine of ten, but about one magnetic run in fifty ended in another state."}, "notes": ["A learned potential took the relaxation's first steps, and DFT finished it. No distortion of lower symmetry was looked for, except any that an order of spins or orbitals brings, so the crystal may be unstable against one.", "The values with spin–orbit coupling rest on a further run, with no atom moved and the spins started along c. All the others leave it out.", "The hull is built from a list of measured and predicted phases of these elements, in the same method. Most of those were relaxed by a learned potential and then loosely by DFT, which in a few left the potential's cell as it was.", "In our tests the cohesive energies of 22 transition metals missed by 0.4 eV per atom on average, and a compound carries its elements' errors in proportion.", "The states at the Fermi level are averaged over about 0.1 eV.", "A label such as Fe1 counts that element's sites, in the structure's order.", "The formation energy is relative to ferromagnetic bcc Fe, fcc Pt and fcc Au.", "Our list of phases has no other structure of this formula, so none was compared.", "r²SCAN puts the magnetic metals Cr, Fe and Co too low in energy beside many of their compounds, so one that has been made can seem unstable, most of all where that element is among its competing phases. In our tests, the formation energies of CoSb, Co₂P, Zr₂Co, HfCo₂, FeGe, FeSi and Cr₃Si lay about 0.1 to 0.2 eV per atom above measured ones, but those of Pt's alloys with Cr or Fe (CrPt₃, FePt, FePt₃ and Fe₃Pt) lay about as far below.", "r²SCAN can give a metal moments that are too large, or that the real one lacks, and can choose the wrong order."], "caution": "Some of these results are doubtful; see the notes after them.", "values": {"formation_energy_eV_per_atom": -0.252, "energy_above_hull_meV_per_atom": 28, "cohesive_energy_eV_per_atom": 5.2, "band_gap_eV": 0.0, "states_at_fermi_level_per_eV_per_atom": 0.63, "unenhanced_sommerfeld_coefficient_mJ_per_K2_per_mol_of_atoms": 1.48, "density_g_per_cm3": 14.79, "volume_Å3_per_atom": 14.11, "magnetic_order": "ferromagnetic", "kind_of_order_is_decided_in_this_method": false, "net_moment_μB_per_formula_unit": 17.41, "formation_energy_with_spin_orbit_eV_per_atom": -0.247, "band_gap_with_spin_orbit_eV": 0.0, "states_at_fermi_level_with_spin_orbit_per_eV_per_atom": 0.59, "dimensions_of_bonding": 3, "is_polar": false, "nearest_neighbours_Å": {"Fe–Pt": 2.67, "Au–Au": 2.74}, "neighbours": {"Fe1": "8 Pt at 2.68 Å and 4 Fe at 2.74 Å [cuboctahedron]", "Fe2": "8 Pt at 2.68 Å and 4 Fe at 2.74 Å [cuboctahedron]", "Fe3": "4 Pt at 2.67 Å, 4 Fe at 2.74 Å and 4 Au at 2.78 Å [cuboctahedron]", "Pt1": "8 Fe at 2.68 Å and 4 Pt at 2.74 Å [cuboctahedron]", "Pt2": "8 Fe (4 at 2.67 and 4 at 2.68 Å) and 4 Pt at 2.74 Å [cuboctahedron]", "Au": "4 Au at 2.74 Å and 8 Fe at 2.78 Å [cuboctahedron]"}, "shortest_distances_of_other_pairs_Å": {"Pt–Au": 3.84}, "lowest_mixture_of_other_formulas": [{"formula": "FePt", "space_group": "P4/mmm", "share_of_atoms": 0.7, "formation_energy_eV_per_atom": -0.341, "structure_is_from": "the Materials Project"}, {"formula": "Fe3Pt", "space_group": "Pm-3n", "share_of_atoms": 0.2, "formation_energy_eV_per_atom": -0.207, "structure_is_from": "Alexandria"}, {"formula": "Au", "share_of_atoms": 0.1}], "energy_above_that_mixture_meV_per_atom": 28}, "structure": {"cell": {"a": 2.736, "c": 18.845}, "sites": [["Fe", "1a", 0, 0, 0], ["Fe", "2g", 0, 0, 0.1973], ["Fe", "2g", 0, 0, 0.3937], ["Pt", "2h", 0.5, 0.5, 0.0986], ["Pt", "2h", 0.5, 0.5, 0.296], ["Au", "1d", 0.5, 0.5, 0.5]], "relaxed_in": "r²SCAN", "before_relaxation": {"source": "a calculated one from the Alexandria database", "space_group": "P4/mmm", "cell": {"a": 2.74, "c": 19.02}, "sites": [["Fe", "1a", 0, 0, 0], ["Fe", "2g", 0, 0, 0.1973], ["Fe", "2g", 0, 0, 0.3938], ["Pt", "2h", 0.5, 0.5, 0.0986], ["Pt", "2h", 0.5, 0.5, 0.2964], ["Au", "1d", 0.5, 0.5, 0.5]]}}, "notes_on_the_results": {"notes": ["The Fe₃Pt in the mixture lies 52 meV per atom below a measured form, which is in space group Pm-3m (COD 1523353).", "The magnetic order is undecided, since the lowest states are too close to rank with confidence."]}, "run_times": {"relaxation_and_ground_state": ["The learned potential PET-OMat, first guess at the structure, which DFT may not use (10 atoms): 10 s on 4 vCPUs (AMD EPYC).", "r²SCAN single point, 9 runs (10 atoms): from 13 s (72 k-points, spin-polarised) to 26 s (512 k-points, spin-polarised, light settings) on 4 vCPUs (AMD EPYC), summing to 3.4 min.", "r²SCAN single point, 17 runs (spin-polarised): from 9 s (20 atoms, 196 k-points, light settings) to 1.8 min (40 atoms, 128 k-points, light settings) on 16 vCPUs (AMD EPYC), summing to 7.1 min.", "r²SCAN relaxation, 2 runs (10 atoms, 256 k-points, spin-polarised): 13 s (4 steps) and 16 s (5 steps) on 16 vCPUs (AMD EPYC).", "r²SCAN single point, 7 runs (20 atoms, spin-polarised, light settings): from 33 s (200 k-points) to 4.7 min (196 k-points) on 16 vCPUs (AMD EPYC), summing to 8.9 min.", "r²SCAN relaxation, with its SCF unconverged (20 atoms, 169 k-points, spin-polarised, 2 steps): 3.5 min on 16 vCPUs (AMD EPYC).", "r²SCAN relaxation, 2 runs (20 atoms, spin-polarised): 1.8 min (243 k-points, 3 steps) and 27 min (169 k-points, 9 steps) on 16 vCPUs (AMD EPYC).", "r²SCAN single point with band energies (10 atoms, 676 k-points, bands at 177 k-points, spin-polarised): 25 s on 16 vCPUs (AMD EPYC).", "r²SCAN single point with density of states (10 atoms, 162 k-points, 1,296-point k-mesh for the density of states, spin-polarised): 15 s on 16 vCPUs (AMD EPYC).", "r²SCAN+SOC single point with density of states (10 atoms, 162 k-points, 1,296-point k-mesh for the density of states): 42 s on 16 vCPUs (AMD EPYC).", "Together these used 14 vCPU-hours."]}}